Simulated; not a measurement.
{"formula": "Ti3Mn3GeSi2", "space_group": "P-62m", "property": "magnetocrystalline anisotropy and orbital moments", "method": {"name": "r²SCAN with spin–orbit coupling, in the projected form, by second variation, summed by tetrahedra, without the spins' canting", "program": "dft", "known_error": "On 20 ferromagnetic metals in our tests, given their measured structures and orders, it had the measured easy direction for 16 and the anisotropy constant within a factor of two for 10, but another order can reverse its sign. r²SCAN has no unique form for spins that can tilt. On 60 random magnets with small cells, in the DFT code but with smearing, older PAW data and coarser k-meshes, the spin–orbit part in its multicollinear form, which we trust less, differed from the projected form's by a median of 21%, and had the other sign for 6."}, "notes": ["The anisotropy field is 2K/M, the magnetic hardness is √(K/μ₀M²), and the bound on the energy product is for a coercivity as large as that field.", "The anisotropy is for 0 K, and includes the dipolar energy. We haven't tested the orbital moments against measurements.", "The remaining notes are on the crystal's structure and ground state.", "r²SCAN can give a metal moments that are too large, or that the real one lacks, and can choose the wrong order.", "r²SCAN's large moments on Mn made several metals' volumes over 5% too large in our tests."], "structure": {"cell": {"a": 6.541, "c": 3.567}, "sites": [["Ti", "3f", 0.416, 0, 0], ["Mn", "3g", 0.7417, 0, 0.5], ["Ge", "1a", 0, 0, 0], ["Si", "2d", "1/3", "2/3", 0.5]], "relaxed_in": "r²SCAN", "starting_structure": "a calculated one from the Open Quantum Materials Database"}, "values": {"anisotropy_constant_MJ_per_m3": 0.23, "anisotropy_energy_meV_per_magnetic_atom": 0.064, "easy_axis": "c", "direction_is_clear_of_the_k_point_error": true, "anisotropy_field_T": 0.87, "magnetic_hardness_parameter": 0.8, "bound_on_the_energy_product_kJ_per_m3": 90, "spin_magnetisation_T": 0.67, "orbital_moments_μB": {"spins along c": {"Ti": -0.012, "Mn": 0.009, "Ge": 0.003}, "spins along a": {"Ti": -0.014, "Mn": 0.011, "Ge": 0.001}}}, "ground_state": {"method": "r²SCAN", "program": "dft", "energy_above_hull_meV_per_atom": 26, "magnetic_order": "ferrimagnetic"}, "notes_on_the_results": {"notes": ["Spin–orbit coupling is added to the collinear state by second variation. In r²SCAN the spin moments within atomic spheres are Ti −0.59, Mn 3.25, Ge −0.09 μB. The magnetic atoms are taken to be those of Mn.", "The easy axis is c. Spins at right angles to it, along a, cost 0.064 meV per magnetic atom more, so K = 0.231 MJ/m³, to within about 0.023 from the k-points and how they are summed.", "In meV per magnetic atom, the energy along a less that along c is made of +0.078 from spin–orbit coupling in second variation with smearing, −0.001 from removing the smearing and −0.013 from the dipolar fields between the atoms (without a sample's shape). Half the change in each element's spin–orbit energy is Ti −0.008, Mn +0.055, Ge +0.030, Si +0.000. That splits what two elements cause together equally between them, and would add up to the first part if second order were exact.", "Orbital moments are means over a site's atoms, projected on orthogonalised (Löwdin) atomic orbitals, in second variation, and positive where parallel to the atom's spin.", "The dipolar part is summed over the spin density of the run without spin–orbit coupling. It leaves out each atom's field on itself, taking an atom to be all the points that lie nearest to it.", "In its projected form, r²SCAN sees the spin density only along the direction that is being tested, so a tilt of the spins away from that direction has no exchange field. Symmetry lets the spins cant when they lie along some of these directions. The projected form leaves out the energy of that canting, which can exceed the whole anisotropy, and reverse its sign.", "The finest k-mesh has 3,168 points. The directions' energies are summed on it by tetrahedra, which have no smearing but converge more slowly with the k-mesh. The density, the spin and orbital moments and the elements' shares have a Gaussian smearing of 0.1 eV. The PAW data and the cutoff, of 528 eV, are the defaults of the DFT code."]}, "run_times": {"this_property": ["r²SCAN single point (9 atoms, 396 k-points, spin-polarised): 31 s on 4 vCPUs (Intel Xeon).", "NumPy and SciPy, dipolar sum over the spin density: 5 s on 4 vCPUs (Intel Xeon).", "r²SCAN single point with force-theorem magnetic anisotropy, continued from the converged state (9 atoms, 396 k-points, 3,168-point k-mesh for the non-self-consistent bands, spin-polarised): 4.7 min on 4 vCPUs (Intel Xeon).", "Together these used 21 vCPU-minutes."]}}